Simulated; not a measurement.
{"formula": "Nb2CAs", "space_group": "P6_3/mmc", "property": "the optical frequencies, with the atoms that move in each", "method": {"name": "lattice dynamics at Γ, starting from the crystal as relaxed in PBE+D3", "program": "our DFT code", "run_in": "PBE+D3", "as_run": ["Our DFT code calculated the vibrations at Γ by perturbation theory in PBE+D3, for the relaxed crystal."], "in_general": "The harmonic frequencies at the zone centre of the primitive cell are calculated in the ground state's own method and magnetic order, for a metal or an insulator. They leave out the longitudinal shift, anharmonicity and the rest of the zone, so they can't show that a crystal is stable. Against 15 or more crystals' measurements, r²SCAN's and HSE06's highest frequency was typically 2 or 3% off, more if soft. Our DFT code gives the force constants, or VASP the forces on displaced atoms, from which our own scripts take them. The scripts impose the crystal's symmetry and the acoustic sum rule, and find the modes."}, "notes": ["Our DFT code calculated the vibrations at Γ by perturbation theory in PBE+D3, for the relaxed crystal."], "values": {"lowest_optical_vibration_at_Γ_in_cm⁻¹": 116, "highest_vibration_at_Γ_without_the_longitudinal_shift_in_cm⁻¹": 628}, "structure": {"cell": {"a": 3.295, "c": 11.911}, "sites": [["Nb", "4f", "1/3", "2/3", 0.5947], ["C", "2a", 0, 0, 0], ["As", "2c", "1/3", "2/3", 0.25]], "relaxed_in": "PBE+D3", "starting_structure": "a calculated one from the Materials Project"}, "notes_on_the_results": {"notes": ["Optical vibrations at Γ in cm⁻¹, each with the element that has the largest share of its kinetic energy: 116 (×2, 94% Nb), 136 (×2, 67% As), 155 (97% Nb), 193 (61% As), 203 (×2, 100% Nb), 206 (×2, 73% As), 239 (×2, 67% Nb), 267 (71% As), 281 (100% Nb), 303 (61% Nb), 548 (96% C), 550 (97% C), 619 (×2, 94% C), 628 (×2, 94% C).", "Each element's frequency in cm⁻¹, if one of its atoms moved in every primitive cell, all in step, with the other atoms held, as a root mean square over sites and directions: Nb 208, C 584 and As 199. That leaves out the forces between an atom and its own copies, the nearest 3.3 Å away, so an atom that moved alone could be far faster. The root mean square of all the frequencies at Γ, with the three acoustic ones as zero, is 342 cm⁻¹."]}, "run_times": {"this_calculation": ["Our DFT code, PBE+D3 DFPT Γ-point phonons with their ground state (8 atoms, 1,125 k-points): 95 s on 16 vCPUs (Intel Xeon)."]}}